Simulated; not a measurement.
{"formula": "InAl3N4", "space_group": "Cm", "property": "pair of antisites", "of": {"defect": "Al and In on each other's sites", "charge": 0}, "method": {"name": "r²SCAN supercell, relaxed in a fixed cell", "program": "dft", "known_error": "It wasn't checked against measurement; in seven tests a larger cell changed it by up to 0.34 eV, and may change it by more where the two atoms aren't neighbours or leave their sites."}, "notes": ["Two nearby atoms of unlike elements, from among Al and In, were exchanged in a supercell of 80 atoms that repeats every 10.0 Å, and all atoms were relaxed in the fixed cell.", "Only the neutral defect was calculated, though in a crystal with a gap a charged one may cost less.", "An element's sites are numbered in the order in which the structure lists them.", "The remaining notes are on the crystal's structure and ground state.", "The gap in r²SCAN is typically 20 to 30% too narrow, by our tests."], "caution": "Some of these results are doubtful; see the notes after them.", "values": {"energy_to_exchange_two_nearby_atoms_eV": -0.86}, "structure": {"cell": {"a": 11.774, "b": 3.202, "c": 5.575, "beta": 117.84}, "sites": [["In", "2a", 0, 0, 0], ["Al", "2a", 0.2443, 0, 0.5813], ["Al", "2a", 0.4968, 0, 0.5036], ["Al", "2a", 0.7546, 0, 0.0932], ["N", "2a", 0.2037, 0, 0.2049], ["N", "2a", 0.4232, 0, 0.734], ["N", "2a", 0.6861, 0, 0.6944], ["N", "2a", 0.9375, 0, 0.2983]], "relaxed_in": "r²SCAN", "starting_structure": "an ordered model of a disordered alloy, made by putting other elements into a structure from the Materials Project or the Crystallography Open Database and relaxing it with the learned potential PET-OMat"}, "ground_state": {"method": "r²SCAN", "program": "dft", "energy_above_hull_meV_per_atom": 85, "magnetic_order": "none"}, "notes_on_the_results": {"notes": ["The cheapest pair is Al3–In (3.22 Å), whose exchange takes −0.86 eV. Since that is below zero, the crystal is lower with some atoms exchanged than in this order.", "The mean distance to the atoms that were nearest to each site goes from 1.93 to 2.15 Å with In on Al3's site (4 N) and from 2.10 to 1.89 Å with Al on In's site (4 N). The distances that shorten by 0.4 Å or more, to under 3.6 Å, are 2 N–N from 3.46 to 3.04 Å.", "The crystal's gap in r²SCAN is 2.75 eV, and the swap leaves no level deep in it, and no free electrons or holes.", "A learned potential (PET-OMat) gave DFT its first guesses, and found no other low minimum by pushing the atoms around this pair, leaving aside any in which it goes back. Also relaxed: Al3–In (3.17 Å), 0.03 eV higher; Al1–In (3.24 Å), 0.07 eV higher; Al1–In (3.17 Å), 0.09 eV higher; Al2–In (3.25 Å), 0.39 eV higher; Al2–In (3.18 Å), 0.40 eV higher."]}, "run_times": {"this_property": ["The learned potential PET-OMat, relaxations of a supercell with an antisite pair (80 atoms, 6 defect positions): 47 s on 16 vCPUs (AMD EPYC).", "r²SCAN relaxation in a fixed cell, 7 runs (80 atoms, 9 k-points): from 18 s to 29 s (both of those: 4 steps) on 16 vCPUs (AMD EPYC), summing to 2.9 min.", "r²SCAN single point, 16 runs (80 atoms): from 26 s (9 k-points, spin-polarised) to 40 s (3×3×3 k-mesh) on 16 vCPUs (AMD EPYC), summing to 8.8 min.", "r²SCAN single point, 2 runs (8 atoms): 7 s (90 k-points) and 12 s (270 k-points) on 4 vCPUs (AMD EPYC).", "Together these used 3.3 vCPU-hours.", "Its runs, timed or not, include those on the perfect crystal."]}}